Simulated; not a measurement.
{"formula": "ZnBeSi2N4", "space_group": "I-4", "property": "point defect", "of": {"defect": "Al on Si's site", "site": ["Si", "2d", 0, 0.5, 0.75]}, "method": {"name": "r²SCAN supercell at one k-point, searched from several starting structures in PBEsol, corrected for its size, and set against HSE06's band edges", "program": "VASP 6.6.1, with our DFT code for the band edges and the permittivity, and pydefect 0.10.1 for the correction", "known_error": "Twenty-four acceptors' levels were 0.26 eV from measured ones on average, and mostly too deep, and localised holes were up to 0.8 eV too deep; formation energies were 0.5 eV off for Schottky and Frenkel pairs, nearly all in halides, and a like calculation of neutral oxygen vacancies was 0.8 eV off."}, "notes": ["Aligned by the mean electrostatic potential, HSE06's valence-band top lies 0.75 eV below r²SCAN's, and its conduction-band bottom 0.01 eV below r²SCAN's, whose gap is 4.04 eV with the supercell's settings. Unless it is said below, a deep level stays put while those edges move, so its depth changes by that edge's shift.", "The remaining notes are on the crystal's structure and ground state.", "The gap in r²SCAN is typically 20 to 30% too narrow, by our tests."], "caution": "Some of these results are doubtful; see the notes after them.", "values": {"host_band_gap_eV": 4.79, "stable_charges": [0, -1], "further_charges_may_be_stable": true, "transition_levels": [{"charges": "0/-1", "above_valence_band_eV": 0.89, "below_conduction_band_eV": 3.89}], "formation_energy_with_fermi_level_at_valence_band_top_eV": {"0": 2.49, "-1": 3.38}, "formation_energy_with_fermi_level_in_mid_gap_eV": 0.99, "growth_for_these_energies": {"favours_the_defect": "most", "chemical_potentials_from_elements_at_0_K_eV": {"Al": -2.23, "Si": -1.81}, "in_equilibrium_with": ["the phases into which the crystal would decompose, in its place", "N₂ gas at 1000 K and 1 bar", "elemental Zn", "solid ZnSiN₂ from the Materials Project", "solid AlN from the Materials Project"]}, "unpaired_electrons": {"0": 1, "-1": 0}}, "structure": {"cell": {"a": 4.24, "c": 8.256}, "sites": [["Zn", "2a", 0, 0, 0], ["Be", "2c", 0, 0.5, 0.25], ["Si", "2b", 0, 0, 0.5], ["Si", "2d", 0, 0.5, 0.75], ["N", "8g", 0.219, 0.2311, 0.6336]], "relaxed_in": "r²SCAN", "starting_structure": "a calculated one from the Open Quantum Materials Database"}, "ground_state": {"method": "r²SCAN", "program": "our DFT code", "energy_above_hull_meV_per_atom": 51, "magnetic_order": "none"}, "notes_on_the_results": {"notes": ["Charges from +3 to −1 were calculated, in a supercell of 96 atoms whose images lie 9.9 Å apart. There, at one mean-value k-point, away from Γ, VASP relaxed 19 defect structures with PBEsol, and then, with r²SCAN, the best at each charge that the defect held. A relaxation stops, often at its first step in the second functional, once it is predicted to gain under 4 meV more in the first or 8 meV in the second, and that gain is counted. One that runs out of steps may have up to 50 meV left. The size correction (after Kumagai and Oba) uses a static permittivity of 8.7 to 9.1 by axis. Of two sites it is on the one that is lowest at a charge of −1, by 0.31 eV in PBEsol. Its other charges were started only there, and on another site its levels may differ.", "At the level (0/−1) the hole is localised on and around one N (one with 1 Al, 1 Be, 1 Si and 1 Zn neighbours), though it is at the point of spreading. Its energy is taken from the orbital that it empties, in the distorted cell with that orbital filled, since r²SCAN would spread it out, and moves with the valence-band top from r²SCAN to HSE06. In our tests holes that spread this far over their neighbours came out 0.2 to 0.3 eV too deep in a cell of the usual size. It isn't known whether the defect can turn positive, since no starting structure put a second hole into the first one's distortion.", "At a charge of −1, it has 4 N at 1.86 Å, where Si had 4 N at 1.76 Å. At a charge of 0 the defect has the localised hole. 37% of its orbital is on one N, with 16% on one Zn and 20% in all on two more N nearby. The first N's bond to Si, of 1.71 Å, lengthens by 0.03 Å, its bond to Be, of 1.74 Å, lengthens by 0.05 Å, its bond to Al, of 1.86 Å, lengthens by 0.06 Å, and its bond to Zn, of 1.95 Å, lengthens by 0.08 Å.", "These energies put the crystal 51 meV per atom above its competing phases of other formulas, so it is taken as level with them, which narrows the chemical potentials' range or fixes them.", "The following capture's numbers are only for information, and aren't settled, since the carrier is loosely trapped, and in GaN such a one's emission came out 0.8 eV too low. At a charge of 0 the defect can capture an electron from the conduction-band bottom, which frees 3.89 eV. The atoms then move, by 0.9 amu^½ Å in mass-weighted distance, and give 0.53 eV to phonons, so the emission peaks at 3.36 eV. Of that relaxation, 0.20 eV is the correction for the cell's size, mostly for the ions' polarisation beyond it. The motion and its forces are only those within the cell. By the forces that set off that motion, the phonons' mean energy is 86 meV, and so the Huang–Rhys factor is 6.2. That makes the band 0.50 eV wide at half its height in the cold, and 0.52 eV at 300 K. The two states' parabolas cross 5.3 eV up, which is the classical barrier to capture without light. Any error in HSE06's gap passes into these energies.", "Whether the perfect crystal traps a hole as deeply isn't known.", "N₂ is taken as no richer than at 1000 K and 1 bar, and all else is at 0 K. With the Fermi level less than 1.41 eV below the conduction-band bottom its energy is below zero, so it would form until it had pushed the Fermi level back. No growth is in equilibrium with so unstable a crystal. Its own atoms' chemical potentials are on average 0.05 eV higher than those that are used, and one element's may be many times that, which would shift the formation energies, but not the levels.", "Only the nearest neighbours are listed, so longer bonds may be left out. HSE06 often makes so wide a gap too narrow, by a few tenths of an eV or, in the widest, by over 2 eV, so levels may lie further from one edge or both than is given, and one just inside the true gap may be missed. The edges' error also passes into the formation energies of charged states, and of those with a shallow or localised carrier."]}, "run_times": {"this_property": ["Our DFT code, r²SCAN single point (8 atoms, 128 k-points): 6 s on 4 vCPUs (Intel Xeon Platinum 8259CL).", "Our DFT code, HSE06 single point with band energies (8 atoms, 75 k-points, bands at 3 k-points): 19 s on 16 vCPUs (AMD EPYC).", "Our DFT code, r²SCAN single point with band energies (8 atoms, 245 k-points, bands at 4 k-points): 7 s on 4 vCPUs (AMD EPYC).", "Our DFT code, r²SCAN DFPT Γ-point phonons, permittivity and Born charges with their ground state (8 atoms, 128 k-points, further k-points of its own for the field's response): 12 s on 16 vCPUs (AMD EPYC).", "pydefect, finite-size charge corrections, 24 runs: 2 to 4 s each on 4 vCPUs, summing to 57 s.", "Its runs, timed or not, include those on the perfect crystal, and any on an element, but not those behind its hull of competing phases."]}}